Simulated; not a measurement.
{"formula": "B6P", "space_group": "R-3m", "property": "orbital make-up of the electronic states", "method": {"name": "r²SCAN, with Löwdin's projections of the states", "program": "our DFT code", "known_error": "In our tests on 61 crystals, our DFT code and VASP agreed within 0.05 eV on a centre and 1 point on a share nine times in ten, but another choice of orbitals often changes a share by 10 to 60% of itself, and typically moves a centre by 0.1 eV, or by 0.3 for an early metal's d and 0.7 for a metal's p."}, "notes": ["Our DFT code projects the states on free atoms' orbitals, made orthogonal by Löwdin's method, and our own script averages over energy, so counts and shares are approximate.", "A shell's centre is the mean energy of the middle 80% of its filled states, over all its element's atoms, and its marks are the means around their 10% and 90% points. Its count includes its share of the bonds, so a formally empty shell has one too.", "Energies are from the valence-band top, and states are counted down to −17 eV. A shell may have gaps between its marks, so its centre is a mean and needn't be a level. Weight in a distant band can pull a mark far out, and the centre too.", "The shares of the highest filled and the lowest empty state are means over any states that are degenerate with them. Those within 0.3 eV can differ, since a flatter band nearby can outweigh that state.", "The rest of the states lies in shells that aren't named, such as most elements' outer s, or in no orbital, as between the atoms.", "The remaining notes are on the crystal's structure and ground state.", "The gap in r²SCAN is typically 20 to 30% too narrow, by our tests."], "structure": {"cell": {"a": 5.98, "c": 11.829}, "sites": [["B", "18h", 0.1046, 0.8954, 0.3826], ["B", "18h", 0.1555, 0.8445, 0.5284], ["P", "6c", 0, 0, 0.0948]], "relaxed_in": "r²SCAN", "starting_structure": "a calculated one from the Materials Project"}, "values": {"filled_shells": {"B 2p": {"electrons_per_atom": 2.4, "centre_eV": -4.48, "lower_mark_eV": null, "upper_mark_eV": -1.0}, "P 3p": {"electrons_per_atom": 3.1, "centre_eV": -4.03, "lower_mark_eV": -8.6, "upper_mark_eV": -1.3}}, "shares_within_0.3_eV_of_the_valence_band_top_percent": {"B 2p": 91, "P 3p": 2, "the rest": 6}, "shares_within_0.3_eV_of_the_conduction_band_bottom_percent": {"B 2p": 44, "P 3p": 35, "the rest": 20}, "shares_of_the_highest_filled_state_percent": {"B 2p": 93, "P 3p": 4, "the rest": 4}, "shares_of_the_lowest_empty_state_percent": {"B 2p": 44, "P 3p": 35, "the rest": 21}}, "ground_state": {"method": "r²SCAN", "program": "our DFT code", "energy_above_hull_meV_per_atom": 0, "magnetic_order": "none"}, "notes_on_the_results": {"notes": ["Part of B 2p lies far down, among the s bands, which pull its lower mark down to −11.2 eV, so that isn't given as a value."]}, "run_times": {"this_property": ["Our DFT code, r²SCAN single point with density of states (14 atoms, 6×6×6 k-mesh, 12×12×12 k-mesh for the density of states): 4 s on 16 vCPUs (AMD EPYC)."]}}